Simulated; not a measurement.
{"formula": "Mg5CoO6", "space_group": "C2/m", "property": "magnetic ordering temperature, exchange couplings and magnons", "method": {"name": "r²SCAN+U (U = 2.3 eV on Co) fit to collinear orders' energies, with a classical Monte Carlo", "program": "The DFT code and UppASD 6.0.2", "known_error": "On oxides and fluorides with a U it was mostly too low, and came within a quarter of the measured ordering temperature for 7 of 9 in our first test but only 1 of 11 in a second, where it gave 0.1 to 2 times the measured one, and it was far too high for a ferromagnetic iodide."}, "notes": ["The couplings are from the energies of collinear orders, with the relaxed crystal held. 10 runs were made, in cells of up to 24 atoms. The k-meshes have 45 to 48 points.", "They are fitted to E = −Σ J e·e over pairs of unit vectors, so a positive J favours parallel spins. There are 5 couplings, out to 6.7 Å, which take in those of longer bonds. They have as many terms as there are energies, so nothing tests the fit.", "The magnons are from linear spin-wave theory without anisotropy.", "The Curie–Weiss temperature is much rougher than an ordering temperature, and can have the wrong sign where couplings compete.", "A coupling's neighbours are the number of such pairs that an atom of its first site has, on average.", "With the same couplings, quantum spins S would have mean-field and Curie–Weiss temperatures (S + 1)/S times as large as these classical ones.", "With a U the couplings and magnons may still be too strong. Classical spins order too low, which can hide that in the temperature.", "The remaining notes are on the crystal's structure and ground state.", "In our tests on oxides, the gap in r²SCAN with a U missed measured ones by 0.5 eV on average, and was about as often too wide as too narrow.", "r²SCAN+U can choose the wrong magnetic order, or give one to a crystal that really has none."], "structure": {"cell": {"a": 5.159, "b": 8.944, "c": 5.165, "beta": 109.53}, "sites": [["Mg", "2a", 0, 0, 0], ["Mg", "4g", 0, 0.3346, 0], ["Mg", "4h", 0, 0.1674, 0.5], ["Co", "2d", 0, 0.5, 0.5], ["O", "4i", 0.2467, 0, 0.7537], ["O", "8j", 0.2473, 0.1688, 0.2478]], "relaxed_in": "r²SCAN+U (U = 2.3 eV on Co)", "starting_structure": "a calculated one from the Alexandria database"}, "values": {"neel_temperature_K": 2.3, "mean_field_temperature_K": 3.7, "curie_weiss_temperature_K": -2.0, "model_keeps_the_order": true, "magnon_bandwidth_meV": 0.78, "fastest_magnon_speed_km_per_s": 0.46, "slowest_magnon_speed_km_per_s": 0.14, "mean_spins_with_what_they_induce_μB": {"Co": 3.0}, "chief_couplings": [{"pair": "Co–Co", "distance_Å": 5.16, "neighbours": 2, "spins": "parallel", "J_meV": 0.1}, {"pair": "Co–Co", "distance_Å": 5.16, "neighbours": 2, "spins": "opposed", "J_meV": 0.04}, {"pair": "Co–Co", "distance_Å": 5.16, "neighbours": 4, "spins": "parallel", "J_meV": 0.0}, {"pair": "Co–Co", "distance_Å": 5.96, "neighbours": 2, "spins": "opposed", "J_meV": -0.34}, {"pair": "Co–Co", "distance_Å": 6.66, "neighbours": 4, "spins": "opposed", "J_meV": -0.04}]}, "ground_state": {"method": "r²SCAN+U", "program": "dft", "energy_above_hull_meV_per_atom": 2, "magnetic_order": "antiferromagnetic"}, "notes_on_the_results": {"notes": ["All of one atom's couplings add up to: Co +0.97 meV. In such a sum each counts as positive where it favours this order. In the model, parallel spins lie 0.74 meV per spin above this order, with the structure held.", "In the model this order is stable against every small turn, so no spiral, canting or other order lies lower."]}, "run_times": {"this_property": ["r²SCAN+U single point, 6 runs (24 atoms, spin-polarised): from 16 s (45 k-points) to 26 s (48 k-points) on 4 vCPUs (AMD EPYC), summing to 2.2 min.", "r²SCAN+U single point, 4 runs (24 atoms, 48 k-points, spin-polarised): 10 to 11 s each on 16 vCPUs (AMD EPYC), summing to 42 s.", "UppASD, classical Heisenberg Monte Carlo temperature scan with the model's ground state and spin waves (2 spins and 14 couplings per cell, supercells of some thousands of spins): 15 s on 16 vCPUs (Intel Xeon).", "Together these used 24 vCPU-minutes."]}}